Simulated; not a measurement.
{"formula": "Mo4SiB", "space_group": "P4/mcc", "property": "orbital make-up of the electronic states", "method": {"name": "r²SCAN, with Löwdin's projections of the states", "program": "our DFT code", "known_error": "In our tests on 61 crystals, our DFT code and VASP agreed within 0.05 eV on a centre and 1 point on a share nine times in ten, but another choice of orbitals often changes a share by 10 to 60% of itself, and typically moves a centre by 0.1 eV, or by 0.3 for an early metal's d and 0.7 for a metal's p."}, "notes": ["Our DFT code projects the states on free atoms' orbitals, made orthogonal by Löwdin's method, and our own script averages over energy, so counts and shares are approximate.", "A shell's centre is the mean energy of the middle 80% of its filled states, over all its element's atoms, and its marks are the means around their 10% and 90% points. Its count includes its share of the bonds, so a formally empty shell has one too.", "Energies are from the Fermi level, and states are counted down to −17 eV. A shell may have gaps between its marks, so its centre is a mean and needn't be a level. Weight in a distant band can pull a mark far out, and the centre too.", "Densities of states are of both spins, and are converged to about 5%, except beside narrow peaks and in dips. Those at the Fermi level are averaged over about 0.1 eV, so beside a steep edge they take in its tail.", "The rest of the states lies in shells that aren't named, such as most elements' outer s, or in no orbital, as between the atoms. Most metals' empty p shells aren't projected on, so their neighbours' counts and shares take in part of that weight."], "values": {"filled_shells": {"Mo 4d": {"electrons_per_atom": 5.2, "centre_eV": -3.0, "lower_mark_eV": -5.9, "upper_mark_eV": -0.7}, "Si 3p": {"electrons_per_atom": 2.7, "centre_eV": -4.86, "lower_mark_eV": -8.6, "upper_mark_eV": -2.4}, "B 2p": {"electrons_per_atom": 2.4, "centre_eV": -4.12, "lower_mark_eV": -6.9, "upper_mark_eV": -1.9}}, "states_at_the_fermi_level_per_eV_per_atom": 0.68, "mean_states_per_eV_per_atom_in_ranges_from_the_fermi_level": {"−1.5 to 0 eV": 0.55, "−0.3 to 0 eV": 0.71, "0 to 0.3 eV": 0.65, "0 to 1.5 eV": 0.69}, "shares_at_the_fermi_level_percent": {"Mo 4d": 87, "B 2p": 3, "Si 3p": 3, "the rest": 7}, "states_at_the_fermi_level_per_eV_per_atom_of_its_element": {"Mo 4d": 0.89, "Si 3p": 0.11, "B 2p": 0.11}}, "structure": {"cell": {"a": 5.727, "c": 4.85}, "sites": [["Mo", "8m", 0.1781, 0.3479, 0], ["Si", "2a", 0, 0, 0.25], ["B", "2c", 0.5, 0.5, 0.25]], "relaxed_in": "r²SCAN", "starting_structure": "a calculated one from the Alexandria database"}, "ground_state": {"method": "r²SCAN", "program": "our DFT code", "energy_above_hull_meV_per_atom": 92, "magnetic_order": "none"}, "notes_on_the_results": {"notes": ["Within 1.5 eV of the Fermi level the density of states, per eV and atom and averaged over about 0.1 eV, is highest (1.05) at the upper end of that range. Within 1.5 eV of the Fermi level it is lowest (0.37) at −0.85 eV."]}, "run_times": {"this_property": ["Our DFT code, r²SCAN single point with density of states (12 atoms, 288 k-points, 2,016-point k-mesh for the density of states): 22 s on 16 vCPUs (Intel Xeon)."]}}